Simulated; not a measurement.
{"formula": "AgInTe2", "space_group": "I-42d", "property": "the electronic and static permittivities, Born charges and optical vibrations at Γ", "method": {"name": "the dielectric response, starting from the crystal as relaxed in r²SCAN0", "program": "our DFT code", "as_run": ["Our DFT code calculated the response to a field and the vibrations at Γ by perturbation theory in r²SCAN0, for the relaxed crystal. The force constants come from a coarser k-mesh than usual, and are corrected by the change that r²SCAN shows between the two."], "in_general": "Perturbation theory gives the electronic permittivity and, except in most magnets, the Born charges. Where it can't take the ground state's functional, another stands in. Harmonic vibrations give the ions' part. Against measurements, r²SCAN's electronic permittivity was typically 5% off (HSE06's 2%), at worst 31% high or 66% low, and the top frequency 3%. Across 120 crystals, r²SCAN's static permittivity was typically 4% off below 20, and 21% above. Our DFT code gives the electrons' response and force constants. A repeat uses VASP. Our own scripts take slopes where runs give only forces or Berry phases, impose symmetry and sum rules, find the modes, and apply Gonze and Lee's formulas."}, "notes": ["Our DFT code calculated the response to a field and the vibrations at Γ by perturbation theory in r²SCAN0, for the relaxed crystal. The force constants come from a coarser k-mesh than usual, and are corrected by the change that r²SCAN shows between the two."], "caution": "Some of these results are doubtful; see the notes after them.", "structure": {"cell": {"a": 6.505, "c": 12.756}, "sites": [["Ag", "4a", 0, 0, 0], ["In", "4b", 0, 0, 0.5], ["Te", "8d", 0.2512, 0.25, 0.125]], "relaxed_in": "r²SCAN0", "starting_structure": "a measured one from the Crystallography Open Database"}, "values": {"electronic_permittivity": null, "static_permittivity": null, "refractive_index": null, "birefringence": null, "lowest_optical_vibration_at_Γ_in_cm⁻¹": null, "highest_vibration_at_Γ_without_the_longitudinal_shift_in_cm⁻¹": null, "highest_vibration_at_Γ_with_the_longitudinal_shift_in_cm⁻¹": null}, "notes_on_the_results": {"notes": ["This tool's values are printed only as calculated, and are too unsure to count as results. The response to a field didn't converge with the k-points of our usual mesh, and a run on a finer one gave no result.", "Electronic permittivity ε∞, with the ions held: 7.10 in the plane of a and b and 7.18 along c, with a mean of 7.13. Well below the gap and above the vibrations, the mean gives a refractive index of 2.670, and the birefringence is 0.015, with the higher index for a field along c.", "Born charges in e, as means over directions: Ag +1.19, In +2.80, Te −2.00 (principal values −2.64, −1.79 and −1.56).", "Static permittivity, with the ions free and the cell held: 9.34 in the plane of a and b and 9.99 along c, with a mean of 9.56. Of the 2.43 that the ions add to the mean, 0.89 comes from the vibration at 168 cm⁻¹ (kinetic energy 60% In and 39% Te), 0.44 from that at 125 cm⁻¹ (58% Te and 37% Ag) and 0.42 from that at 170 cm⁻¹ (58% Te and 41% In). The lowest vibration that adds 0.1 or more is at 101 cm⁻¹ (67% Ag, 17% In and 17% Te), and adds 0.21. The polar vibrations' mean frequency, weighted by what each adds and taken over inverse squares, is 142 cm⁻¹. That leaves out those under 101 cm⁻¹, which together add only 0.07.", "Optical vibrations at Γ, without the longitudinal shift, in cm⁻¹: 32* (×2), 47*, 53, 56* (×2), 101* (×2), 116, 116, 125*, 125, 127* (×2), 141, 168* (×2), 170*, 171, 171* (×2). Those marked * are infrared-active. The lowest one's kinetic energy is 54% Ag and 37% Te, and the highest one's 54% Te and 46% In. With the field that a long polar wave brings, the highest frequency in any direction is 187 cm⁻¹."], "on_the_method": {"caveats": ["This tool's values are printed only as calculated, and are too unsure to count as results."]}}, "run_times": {"this_calculation": ["Our DFT code, r²SCAN0 DFPT Γ-point phonons with their ground state (8 atoms, 16 k-points): 6.6 min on 16 vCPUs (Intel Xeon).", "Our DFT code, r²SCAN DFPT Γ-point phonons with their ground state (8 atoms, 16 k-points): 1.7 min on 4 vCPUs (AMD EPYC).", "Our DFT code, r²SCAN DFPT Γ-point phonons with their ground state (8 atoms, 147 k-points): 2.6 min on 16 vCPUs (AMD EPYC).", "Our DFT code, r²SCAN0 single point (8 atoms, 32 k-points): 59 s on 16 vCPUs (Intel Xeon).", "Our DFT code, r²SCAN0 DFPT permittivity and Born charges with their ground state (8 atoms, 32 k-points): 6.9 min on 32 vCPUs (AMD EPYC).", "Our DFT code, r²SCAN DFPT permittivity and Born charges with their ground state (8 atoms, 32 k-points): 3.0 min on 4 vCPUs (Intel Xeon).", "Our DFT code, r²SCAN DFPT permittivity and Born charges with their ground state, 2 runs (8 atoms): 5.6 min (147 k-points, 320-point k-mesh for the field's response in a reduced basis) and 23 min (600 k-points, 1,920-point k-mesh for the field's response in a reduced basis) on 16 vCPUs (Intel Xeon).", "Our DFT code, r²SCAN0 DFPT permittivity and Born charges with their ground state, unfinished (8 atoms, 147 k-points): 10 h on 32 vCPUs (Intel Xeon).", "Together these used 334 vCPU-hours."]}}